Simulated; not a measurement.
{"formula": "SmAlO3", "space_group": "Pnma", "property": "relaxed structure and ground state", "method": {"name": "AM05", "program": "VASP 6.6.1", "in_general": "The crystal is relaxed with density functional theory in VASP, a plane-wave PAW code, using AM05, a GGA functional, with spin. DFT starts from a learned potential's guess (PET-MAD or PET-OMat) where that lies near the starting structure, and from the starting structure too where the guess goes far. A few collinear magnetic orders are tried wherever a moment survives, and the relaxation keeps the starting symmetry unless such an order lowers it. All this is at 0 K, for perfectly ordered crystals, without zero-point energy, spin–orbit coupling, a Hubbard U or long-range dispersion forces. VASP gives the energies, forces and stresses, and our own optimiser moves the atoms and the cell, with the stress corrected for the finite cutoff.", "caveats": ["Holding 4f in the core can leave false steps in formation energy against La and Lu, which keep it in the valence. We haven't measured them in AM05. A frozen 4f shell overstates the lanthanides' contraction. In our r²SCAN tests against measured cells, insulators' volumes were typically 2% too large with Pr or Nd and 1 to 2% too small with Dy to Tm, against 0.5% too large with Y, La or Lu.", "Our PAW files hold the 4f electrons of Sm in the core, as those of a trivalent ion, so its 4f moments and levels are left out unless a method treats that shell by name."]}, "notes": ["Sm is calculated as trivalent, with its 4f electrons held in the core, so their moment and levels are left out.", "Holding 4f in the core can leave false steps in formation energy against La and Lu, which keep it in the valence. We haven't measured them in AM05. A frozen 4f shell overstates the lanthanides' contraction. In our r²SCAN tests against measured cells, insulators' volumes were typically 2% too large with Pr or Nd and 1 to 2% too small with Dy to Tm, against 0.5% too large with Y, La or Lu."], "structure": {"cell": {"a": 5.302, "b": 7.464, "c": 5.269}, "sites": [["Sm", "4c", 0.0351, 0.25, 0.4913], ["Al", "4a", 0, 0, 0], ["O", "4c", 0.4872, 0.25, 0.5715], ["O", "8d", 0.2191, 0.5384, 0.72]], "relaxed_in": "AM05", "starting_structure": "a measured one from the Crystallography Open Database", "before_relaxation": {"space_group": "Pnma", "cell": {"a": 5.29, "b": 7.474, "c": 5.291}, "sites": [["Sm", "4c", 0.024, 0.25, 0.495], ["Al", "4a", 0, 0, 0], ["O", "4c", 0.4903, 0.25, 0.5644], ["O", "8d", 0.223, 0.5335, 0.7234]]}}, "values": {"volume_Å3_per_atom": 10.43, "density_g_per_cm3": 7.18, "band_gap_eV": 4.8, "least_direct_gap_eV": 4.8, "magnetic_order_without_4f_moments": "none"}, "measured": ["Measured at an unlisted temperature: a = 5.290 Å, b = 7.474 Å and c = 5.291 Å (Marezio et al., Journal of Solid State Chemistry 4, 11, 1972; COD 1524853). The relaxed volume is 0.3% smaller. In the measured cell, the relaxed fractional coordinates put every atom within 0.07 Å of its measured place."], "notes_on_the_results": {"notes": ["Relaxed SmAlO₃: space group Pnma, 20 atoms in the primitive cell, 10.43 Å³ per atom, 7.18 g/cm³", "Neighbours: Sm has 10 O at 2.32 to 2.98 Å [2 more O at 3.12 Å]. Al has 6 O (4 at 1.90 and 2 at 1.91 Å) [AlO₆ octahedron]. O1 has 2 Al at 1.90 Å (157° apart) and 4 Sm (2 at 2.32 to 2.43 and 2 at 2.94 to 2.98 Å). O2 has 2 Al at 1.90 and 1.91 Å (158° apart) and 3 Sm (1 at 2.36, 1 at 2.50 and 1 at 2.65 Å). The shortest Sm–Al distance is 3.09 Å, Sm–Sm 3.67 Å and Al–Al 3.73 Å.", "Elemental O couldn't be calculated in AM05, so there is no formation energy.", "Magnetism: no moments survive from a start with parallel spins. Sm's 4f moment is left out, since its 4f electrons are held in the core.", "Band gap (AM05): 4.80 eV, direct, at Γ."]}, "run_times": {"this_calculation": ["The learned potential PET-OMat, first guess at the structure, which DFT may not use (20 atoms): 14 s on 4 vCPUs (AMD EPYC).", "VASP, AM05 single point, 2 runs (20 atoms): 26 s (24 k-points, spin-polarised, light settings) and 58 s (96 k-points) on 32 vCPUs.", "The learned potential PET-OMat, finite-difference Hessian to precondition DFT's relaxation (20 atoms): 11 s on 4 vCPUs (Intel Xeon).", "VASP, AM05 relaxation (20 atoms, 24 k-points, 3 steps): 49 s on 32 vCPUs (Intel Xeon).", "VASP, AM05 single point with band energies (20 atoms, 54 k-points, bands at 110 k-points): 91 s on 32 vCPUs (Intel Xeon).", "Together these used 2.0 vCPU-hours."]}}